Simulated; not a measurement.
{"formula": "CaAu2P", "space_group": "Cm", "property": "electric field gradients and quadrupole couplings", "method": {"name": "r²SCAN", "program": "dft", "known_error": "These runs use's own PAW data, which differ from the ground state's."}, "notes": ["The gradients are for atoms at rest. Vzz is the tensor's principal value of largest size. A coupling is the size of eQVzz/h, for the isotope's tabulated quadrupole moment Q (Stone, IAEA, INDC(NDS)-0833, 2021). A site's number counts its element's sites in the structure's order.", "Spin–orbit coupling is left out, which can move the gradients at and beside Au. In our tests it moved some heavy elements' by next to nothing, and Bi's in Bi₂Se₃ by over half."], "caution": "Some of these results are doubtful; see the notes after them.", "values": {"sites": {"Ca": {"Vzz_1e21_V_per_m2": -0.39, "asymmetry": 0.68, "isotope": "43Ca", "quadrupole_coupling_size_MHz": 0.381, "highest_NQR_line_MHz": 0.078}, "Au1": {"Vzz_1e21_V_per_m2": 44.6, "asymmetry": 0.55, "Vzz_axis": "at 90° to its shortest bond (to P)", "isotope": "197Au", "quadrupole_coupling_size_MHz": 589, "highest_NQR_line_MHz": 309}, "Au2": {"Vzz_1e21_V_per_m2": 44.6, "asymmetry": 0.55, "Vzz_axis": "along b", "isotope": "197Au", "quadrupole_coupling_size_MHz": 590, "highest_NQR_line_MHz": 310}, "P": {"Vzz_1e21_V_per_m2": 2.39, "asymmetry": 0.07}}}, "structure": {"cell": {"a": 10.058, "b": 4.32, "c": 4.322, "beta": 112.16}, "sites": [["Ca", "2a", 0, 0, 0], ["Au", "2a", 0.3526, 0, 0.3669], ["Au", "2a", 0.6464, 0, 0.6579], ["P", "2a", 0.7501, 0, 0.247]], "relaxed_in": "r²SCAN", "starting_structure": "a calculated one from the Alexandria database"}, "ground_state": {"method": "r²SCAN", "program": "dft", "energy_above_hull_meV_per_atom": 83, "magnetic_order": "none"}, "notes_on_the_results": {"notes": ["By Löwdin's projections in the DFT code, Au1's d orbitals hold 9.63 electrons, and dxy + dx²−y² − (dxz + dyz)/2 − dz² is −0.10, with z along the axis of Vzz; Au2's d orbitals hold 9.63 electrons, and dxy + dx²−y² − (dxz + dyz)/2 − dz² is −0.10, with z along the axis of Vzz. These counts move charge from anions to cations, so they compare only between sites with like neighbours, and to about 0.03 electron. A positive imbalance makes Vzz more positive, but uneven p orbitals, which aren't counted, often outweigh it.", "The gradient at Au1 and Au2 is less sure than the known error says. Those of linear gold(I) were 11 to 38% too small, and those of square-planar gold(III) up to 1.9 mm/s off, most of all where the measured one is near zero.", "At Ca and P, a coarser mesh of k-points may change the gradient by up to a quarter, or by 0.04 × 10²¹ V/m² where it is small."]}, "run_times": {"this_property": ["r²SCAN single point with electric field gradients (4 atoms, 12,960 k-points): 52 s on 16 vCPUs (Intel Xeon).", "r²SCAN single point with electric field gradients on a coarser k-mesh as a check (4 atoms, 4,800 k-points): 3.5 min on 4 vCPUs (Intel Xeon).", "r²SCAN single point (4 atoms, 2,592 k-points): 53 s on 16 vCPUs (AMD EPYC).", "Together these used 42 vCPU-minutes."]}}